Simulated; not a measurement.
{"formula": "FePd3Cu2", "space_group": "Cmmm", "property": "magnetic ground state among collinear orders", "method": {"name": "r²SCAN", "program": "dft", "known_error": "On metals of V to Ni other than oxides and halides in our tests, it told rightly whether a magnet has a net moment or is an antiferromagnet in 82 of 96, made strong magnets' net moments 14% too large on average, and gave moments to 13 of 22 that have no magnetic order. Its competing phases and elements may have used any of our builds. Put on one zero, their energies agreed within 0.13 meV per atom in nine of ten, but about one magnetic run in fifty ended in another state."}, "notes": ["The moments are spins alone, and a site's is that within a sphere whose radius is about 0.4 of its atom's shortest bond.", "A label such as Pd1 counts that element's sites, in the structure's order.", "Moments that are too large can reverse the polarisation's sign, as they do in iron.", "r²SCAN puts the magnetic metals Cr, Fe and Co too low in energy beside many of their compounds, so one that has been made can seem unstable, most of all where that element is among its competing phases.", "In our tests r²SCAN made most magnetic metals' net moments too large, a few by over half. A weak moment can be several times too large, and even a large one may not be real."], "caution": "Some of these results are doubtful; see the notes after them.", "structure": {"cell": {"a": 4.27, "b": 12.807, "c": 5.897}, "sites": [["Fe", "4i", 0, 0.1626, 0], ["Pd", "4k", 0, 0, 0.2529], ["Pd", "8n", 0, 0.3317, 0.2474], ["Cu", "2b", 0.5, 0, 0], ["Cu", "2c", 0.5, 0, 0.5], ["Cu", "4j", 0, 0.1671, 0.5]], "relaxed_in": "r²SCAN", "starting_structure": "a guess, made by putting other elements into another crystal's structure, and relaxing or resizing it with learned potentials"}, "values": {"magnetic_order": "ferromagnetic", "kind_of_order_is_decided_in_this_method": true, "net_moment_μB_per_formula_unit": 4.04, "magnetisation_T": 0.58, "site_moments_μB": {"Fe": 3.47, "Pd1": 0.19, "Pd2": 0.22}, "spin_polarisation_at_fermi_level_percent": -60, "list_of_orders": [{"order": "parallel spins", "energy_meV_per_magnetic_atom": 0}, {"order": "spins opposed in none of the Fe–Fe pairs at 3.09 Å, none at 4.16 Å and all at 5.90 Å", "energy_meV_per_magnetic_atom": 10.0}, {"order": "spins opposed in none of the Fe–Fe pairs at 3.09 Å, all at 4.16 Å and none at 5.90 Å", "energy_meV_per_magnetic_atom": 17.8}, {"order": "spins opposed in none of the Fe–Fe pairs at 3.09 Å, all at 4.16 Å and all at 5.90 Å", "energy_meV_per_magnetic_atom": 29}, {"order": "spins opposed in all of the Fe–Fe pairs at 3.09 Å, none at 4.16 Å and none at 5.90 Å", "energy_meV_per_magnetic_atom": 79}]}, "ground_state": {"method": "r²SCAN", "program": "dft", "energy_above_hull_meV_per_atom": 6}, "notes_on_the_results": {"notes": ["By their coarse meshes of k-points, the list's energies can be several meV off.", "The polarisation is averaged over about 0.1 eV, and is negative since it favours the minority spin.", "This is the lowest state found from 14 collinear starts. The list's distances and energies, per Fe, are from rougher runs with fewer k-points, on the structure relaxed from parallel spins. With the two compared states relaxed and with the full k-points, the best other state lies 13.5 meV per Fe higher. The list leaves out further states, from +37 up."]}}